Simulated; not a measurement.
{"formula": "Ba4AgGa", "space_group": "P4/mmm", "property": "Bader charges", "method": {"name": "r²SCAN+rVV10, with Bader's analysis of the density", "program": "our DFT code", "known_error": "In our tests on over 100 crystals, our DFT code's and VASP's mean charges of an element differed by 0.01 e in the median, and by about 0.3 e at most, in perchlorates, where our DFT code's match a calculation with all the electrons."}, "notes": ["Sites are numbered by element in the order of the structure's list, and are given only where an element's atoms differ by 0.05 e or more.", "A Bader charge is not an oxidation state: in a salt it's usually smaller, and in an alloy it also counts how the atoms share the space.", "Our own script averages the atoms' charges, and gives any maximum of the density on a bond between two like atoms of a non-metal or metalloid to those atoms.", "The remaining notes are on the crystal's structure and ground state.", "r²SCAN+rVV10 can give a metal moments that are too large, or that the real one lacks, and can choose the wrong order."], "caution": "Some of these results are doubtful; see the notes after them.", "structure": {"cell": {"a": 4.11, "c": 15.22}, "sites": [["Ba", "2g", 0, 0, 0.3761], ["Ba", "2h", 0.5, 0.5, 0.1264], ["Ag", "1a", 0, 0, 0], ["Ga", "1d", 0.5, 0.5, 0.5]], "relaxed_in": "r²SCAN+rVV10", "starting_structure": "a calculated one from the Alexandria database"}, "values": {"mean_charges_e": null}, "ground_state": {"method": "r²SCAN+rVV10", "program": "our DFT code", "energy_above_hull_meV_per_atom": 14, "magnetic_order": "antiferromagnetic"}, "notes_on_the_results": {"notes": ["A run for this analysis departs from the ground state's: a moment differs by 0.21 μB. So one of the two isn't converged, or they are in different states. For that reason its figures, which follow, don't count as the crystal's values.", "Bader charges, in e, as each element's mean: Ba +0.79, Ag −1.57 and Ga −1.58.", "Where an element's atoms differ, their charges by site are: Ba1 +0.85 and Ba2 +0.73.", "The atoms' regions have mean volumes, in Å³, of: Ba 41.5, Ag 45.6 and Ga 45.5."]}, "run_times": {"this_property": ["Our DFT code, r²SCAN+rVV10 single point with Bader charges, 2 runs (12 atoms, 288 k-points, spin-polarised): 81 s to 2.5 min each on 16 vCPUs (AMD EPYC)."]}}